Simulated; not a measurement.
{"formula": "MgSeO4", "space_group": "Cmcm", "property": "orbital make-up of the electronic states", "method": {"name": "r²SCAN, with Löwdin's projections of the states", "program": "our DFT code", "known_error": "In our tests on 61 crystals, our DFT code and VASP agreed within 0.05 eV on a centre and 1 point on a share nine times in ten, but another choice of orbitals often changes a share by 10 to 60% of itself, and typically moves a centre by 0.1 eV, or by 0.3 for an early metal's d and 0.7 for a metal's p."}, "notes": ["Our DFT code projects the states on free atoms' orbitals, made orthogonal by Löwdin's method, and our own script averages over energy, so counts and shares are approximate.", "A shell's centre is the mean energy of the middle 80% of its filled states, over all its element's atoms, and its marks are the means around their 10% and 90% points. Its count includes its share of the bonds, so a formally empty shell has one too.", "What a shell has below the lowest energy that is counted, as in the 2s bands of N, O and F, is left out, so its count can be short.", "Energies are from the valence-band top, and states are counted down to −12 eV. A shell may have gaps between its marks, so its centre is a mean and needn't be a level. Weight in a distant band can pull a mark far out, and the centre too.", "The shares of the highest filled and the lowest empty state are means over any states that are degenerate with them. Those within 0.3 eV can differ, since a flatter band nearby can outweigh that state.", "These states are calculated without spin–orbit coupling, which would split Se 4p.", "The remaining notes are on the crystal's structure and ground state.", "The gap in r²SCAN is typically 20 to 30% too narrow, by our tests."], "caution": "Some of these results are doubtful; see the notes after them.", "values": {"filled_shells": {"Se 4p": {"electrons_per_atom": 1.4, "centre_eV": -5.67, "lower_mark_eV": -6.2, "upper_mark_eV": -3.6}, "O 2p": {"electrons_per_atom": 5.0, "centre_eV": -2.51, "lower_mark_eV": -6.2, "upper_mark_eV": -0.6}}, "shares_within_0.3_eV_of_the_valence_band_top_percent": {"O 2p": 98, "the rest": 2}, "shares_within_0.3_eV_of_the_conduction_band_bottom_percent": {"O 2p": 29, "Se 4p": 2, "the rest": 69}, "shares_of_the_highest_filled_state_percent": {"O 2p": 99, "the rest": 1}, "shares_of_the_lowest_empty_state_percent": {"O 2p": 26, "Se 4p": 2, "the rest": 73}}, "structure": {"cell": {"a": 5.44, "b": 8.198, "c": 6.503}, "sites": [["Mg", "4a", 0, 0, 0], ["Se", "4c", 0, 0.3517, 0.25], ["O", "8f", 0, 0.2444, 0.0406], ["O", "8g", 0.2472, 0.4717, 0.25]], "relaxed_in": "r²SCAN", "starting_structure": "a calculated one from the Materials Project"}, "ground_state": {"method": "r²SCAN", "program": "our DFT code", "energy_above_hull_meV_per_atom": 0, "magnetic_order": "none"}, "notes_on_the_results": {"notes": ["The rest of the states lies in shells that aren't named, such as most elements' outer s, or in no orbital, as between the atoms. At the conduction-band bottom it is so large that the named shells are a poor description. Most metals' empty p shells aren't projected on, so their neighbours' counts and shares take in part of that weight."]}, "run_times": {"this_property": ["Our DFT code, r²SCAN single point with density of states (12 atoms, 144 k-points, 1,296-point k-mesh for the density of states): 8 s on 16 vCPUs (AMD EPYC)."]}}